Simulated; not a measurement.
{"formula": "Li2Sr3", "space_group": "P4_2/mnm", "property": "plasma frequency and Fermi velocity", "method": {"name": "r²SCAN", "program": "The DFT code and BoltzTraP2 26.3.1", "known_error": "In our tests on 28 metals, its plasma frequencies missed the measured ones by 13% in the median and were mostly too high, most of all in the magnets Fe and FeSn, at 1.7 and 2.6 times the measured."}, "notes": ["BoltzTraP2 interpolated the bands from 1155 irreducible k-points. The sums over the Fermi surface are at 300 K, without spin–orbit coupling. The plasma frequency is Drude's, unscreened. All electrons are taken to have one mean free path λ, which isn't calculated. Correlations that make electrons heavier are left out."], "structure": {"cell": {"a": 9.83, "c": 8.804}, "sites": [["Li", "8j", 0.1137, 0.1137, 0.1818], ["Sr", "4d", 0, 0.5, 0.25], ["Sr", "4f", 0.3506, 0.3506, 0], ["Sr", "4g", 0.2105, 0.7895, 0]], "relaxed_in": "r²SCAN", "starting_structure": "a measured one from the Crystallography Open Database"}, "values": {"plasma_frequency_eV": 2.39, "rms_fermi_velocity_1e5_m_per_s": 3.57, "resistivity_times_mean_free_path_1e-16_ohm_m2": 33.6, "lowest_plasma_frequency_eV": 2.36, "highest_plasma_frequency_eV": 2.45, "resistivity_times_mean_free_path_along_best_axis_1e-16_ohm_m2": 31.3, "resistivity_times_mean_free_path_along_worst_axis_1e-16_ohm_m2": 34.8}, "ground_state": {"method": "r²SCAN", "program": "dft", "energy_above_hull_meV_per_atom": 0, "magnetic_order": "none"}, "notes_on_the_results": {"notes": ["The plasma frequency is 2.36 eV in the ab plane and 2.45 along c, with a root mean square of 2.39. On their own k-mesh, these sums have 0.73 states per eV and atom at the Fermi level.", "The resistivity times λ is 34.8 × 10⁻¹⁶ Ω m² in the ab plane and 31.3 along c, with a harmonic mean of 33.6."]}, "run_times": {"this_property": ["r²SCAN single point with band energies, 11 runs (20 atoms, 54 k-points): from 11 s (bands at 18 k-points) to 2.0 min (bands at 1,155 k-points) on 16 vCPUs (AMD EPYC), summing to 8.9 min.", "BoltzTraP2, band interpolation and Boltzmann transport, 6 runs (20 atoms, 17 bands): from 2 s (18 irreducible k-points) to 13 s (1,155 irreducible k-points) on 4 vCPUs (Intel Xeon), summing to 28 s.", "Together these used 2.4 vCPU-hours."]}}